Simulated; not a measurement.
{"formula": "CoRuIr", "space_group": "Cmcm", "property": "Bader charges", "method": {"name": "r²SCAN, with Bader's analysis of the density", "program": "our DFT code", "known_error": "In our tests on over 100 crystals, our DFT code's and VASP's mean charges of an element differed by 0.01 e in the median, and by about 0.3 e at most, in perchlorates, where our DFT code's match a calculation with all the electrons."}, "notes": ["A Bader charge is not an oxidation state: in a salt it's usually smaller, and in an alloy it also counts how the atoms share the space.", "Our own script averages the atoms' charges, and gives any maximum of the density on a bond between two like atoms of a non-metal or metalloid to those atoms.", "Electrons between the atoms, as in an electride, count as an atom's unless the density has a maximum there.", "The values leave out spin–orbit coupling.", "The remaining notes are on the crystal's structure and ground state.", "r²SCAN puts the magnetic metals Cr, Fe and Co too low in energy beside many of their compounds, so one that has been made can seem unstable, most of all where that element is among its competing phases.", "r²SCAN can give a metal moments that are too large, or that the real one lacks, and can choose the wrong order."], "structure": {"cell": {"a": 2.677, "b": 13.66, "c": 4.261}, "sites": [["Co", "4c", 0, 0.2232, 0.25], ["Ru", "4c", 0, 0.5587, 0.25], ["Ir", "4c", 0, 0.8846, 0.25]], "relaxed_in": "r²SCAN", "starting_structure": "a calculated one from the Alexandria database"}, "values": {"mean_charges_e": {"Co": 0.32, "Ru": 0.15, "Ir": -0.47}, "mean_basin_volumes_Å3": {"Co": 10.4, "Ru": 13.0, "Ir": 15.6}}, "ground_state": {"method": "r²SCAN", "program": "our DFT code", "energy_above_hull_meV_per_atom": 86, "magnetic_order": "antiferromagnetic"}, "run_times": {"this_property": ["Our DFT code, r²SCAN single point with Bader charges (12 atoms, 560 k-points, spin-polarised): 85 s on 16 vCPUs (Intel Xeon)."]}}